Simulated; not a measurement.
{"formula": "Zr2Zn2Al", "space_group": "P4/mbm", "property": "optical response and colour of a metal", "method": {"name": "r²SCAN", "program": "dft", "known_error": "In our tests on 21 metals, its reflectance near 633 nm missed the measured one by 4 percentage points in the median, but by 19 to 28 in copper, TiN and AuAl₂, and in an earlier test by 38 in VN."}, "notes": ["The spectrum is that of independent particles, without local fields or spin–orbit coupling. The free electrons' damping isn't calculated, but taken as 0.1 eV. The transitions between bands are smeared by 0.1 eV, and their lifetimes, which would smooth peaks and dips, are left out.", "A reflectance is a flat surface's at normal incidence, and the colour is that of its mirror reflection in daylight. They and ε are means over polarisations. The film is free-standing and has that mean ε, and the sunlight is AM1.5G. The sphere is far smaller than the wavelength, and a value for a range is a mean over photon energy.", "The lowest plasmon is taken as the first energy at which ε₁ rises through zero with an ε₂ under 2, or under 5 if that zero is sharp. The strongest peak of energy loss can lie far higher. Over 8 eV ε₁ often grazes zero, so the plasmon can be many eV wide, and another zero could have counted. Its energy hasn't been tested against measurement."], "caution": "The crystal's structure or ground state is in some doubt; see the notes after the results.", "structure": {"cell": {"a": 6.609, "c": 4.143}, "sites": [["Zr", "4g", 0.1696, 0.6696, 0], ["Zn", "4h", 0.3691, 0.8691, 0.5], ["Al", "2b", 0, 0, 0.5]], "relaxed_in": "r²SCAN", "starting_structure": "a calculated one from the Alexandria database"}, "values": {"unscreened_plasma_energy_of_free_electrons_eV": 3.31, "least_unscreened_plasma_energy_over_polarisations_eV": 3.14, "polarisation_of_plasmon_and_onset": "along c", "lowest_plasmon_eV": 15.34, "interband_onset_eV": null, "reflectance_percent": {"450 nm": 50, "550 nm": 56, "633 nm": 54, "650 nm": 54}, "permittivity_at_633_nm": {"ε1": 1.9, "ε2": 23}, "interband_ε2": {"0.5 eV": 41, "0.75 eV": 23, "1 eV": 30, "1.25 eV": 31, "1.5 eV": 32, "2 eV": 23, "3 eV": 12, "5 eV": 10}, "colour_CIELAB": {"L*": 79, "a*": -3, "b*": 5, "C*": 5}, "sunlight_absorbed_by_an_opaque_piece_percent": 44, "daylight_through_a_10_nm_film_percent": 21, "width_of_hyperbolic_range_eV": 0.0, "absorption_of_a_small_sphere_in_water_um2_per_um3": {"400 to 700 nm": 16, "700 to 1350 nm": 4.4}, "mean_interband_ε2_from_800_to_2500_nm": 30}, "ground_state": {"method": "r²SCAN", "program": "dft", "energy_above_hull_meV_per_atom": 41, "magnetic_order": "none"}, "notes_on_the_results": {"notes": ["The free electrons' plasma energy is 3.31 eV (3.1 across c and 3.6 along c). The plasmon is given for light polarised along c, where the crystal conducts best. That polarisation's ε₁ first rises through zero at 0.75 eV, but with an ε₂ of 22 that is too damped to count as a plasmon. The lowest zero that is sharp, or has little loss, is the plasmon at 15.34 eV.", "Up to 8 eV, the mean ε₂ of the transitions between bands has local peaks of 32 at 1.2 eV, 11 at 4.8 eV and 11 at 5.8 eV. For light polarised along c, the ε₂ of the transitions between bands is already over 1 at 0.3 eV, the lowest energy that is looked at, so no onset is given. A clear window, in which it stays under 1 just above the plasmon, is looked for only where the plasmon lies under 5 eV.", "At 633 nm, by axis, ε is 1.7 + 27i across c and 2.4 + 15i along c. Depending on the polarisation, it reflects 58% across c and 46% along c, a contrast of 11 points by the unrounded values.", "The absorption of a small sphere of it in water has no strong, clear peak between 0.5 and 5 eV, but rises to 48 μm² per μm³ by 5 eV. The sphere's plasmon needs ε₁ near −3.5 and a small ε₂.", "From 2.04 eV to 2.97 eV, ε₁ is negative for one polarisation and positive for another, and that is the widest of several such stretches. But to count as hyperbolic it has to be larger in size than ε₂ in both, and no such range is 0.05 eV wide. Within that stretch it comes nearest at 2.15 eV, where ε is −3.7 + 26i across c and 2.2 + 16i along c.", "The remaining notes are on the crystal's structure and ground state.", "Another structure of this formula, one from Alexandria in space group Cmmm, lies 21 meV per atom below the crystal."]}, "run_times": {"this_property": ["r²SCAN single point with independent-particle optics (10 atoms, 350 k-points, 175-point k-mesh for the optics, 128 bands, k·p interpolation between the k-points): 56 s on 4 vCPUs (Intel Xeon)."]}}